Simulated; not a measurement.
{"formula": "CsRbAu2ZrTe4", "space_group": "P2", "property": "orbital make-up of the electronic states", "method": {"name": "r²SCAN+rVV10, with Löwdin's projections of the states", "program": "our DFT code", "known_error": "In our tests on 61 crystals, our DFT code and VASP agreed within 0.05 eV on a centre and 1 point on a share nine times in ten, but another choice of orbitals often changes a share by 10 to 60% of itself, and typically moves a centre by 0.1 eV, or by 0.3 for an early metal's d and 0.7 for a metal's p."}, "notes": ["Our DFT code projects the states on free atoms' orbitals, made orthogonal by Löwdin's method, and our own script averages over energy, so counts and shares are approximate.", "A shell's centre is the mean energy of the middle 80% of its filled states, over all its element's atoms, and its marks are the means around their 10% and 90% points. Its count includes its share of the bonds, so a formally empty shell has one too.", "Energies are from the valence-band top, and states are counted down to −12 eV, or −17 for Cs 5p, Rb 4p, Zr 4d, Te 5s and Te 5p. A shell may have gaps between its marks, so its centre is a mean and needn't be a level. Weight in a distant band can pull a mark far out, and the centre too.", "The shares of the highest filled and the lowest empty state are means over any states that are degenerate with them. Those within 0.3 eV can differ, since a flatter band nearby can outweigh that state.", "The rest of the states lies in shells that aren't named, such as most elements' outer s, or in no orbital, as between the atoms. Most metals' empty p shells aren't projected on, so their neighbours' counts and shares take in part of that weight.", "The empty d shell of Cs isn't projected on, so the other atoms' shares take in part of that weight.", "These states are calculated without spin–orbit coupling, which would split Au 5d, Cs 5p, Rb 4p and Te 5p.", "The remaining notes are on the crystal's structure and ground state.", "The gap in r²SCAN+rVV10 is typically 20 to 30% too narrow, by our tests."], "structure": {"cell": {"a": 6.398, "b": 6.394, "c": 8.132, "beta": 112.7}, "sites": [["Cs", "1a", 0, 0, 0], ["Rb", "1c", 0.5, 0.4917, 0], ["Au", "1b", 0, 0.7465, 0.5], ["Au", "1d", 0.5, 0.2453, 0.5], ["Zr", "1d", 0.5, 0.7432, 0.5], ["Te", "2e", 0.1444, 0.4953, 0.2856], ["Te", "2e", 0.3579, 0.9924, 0.7152]], "relaxed_in": "r²SCAN+rVV10", "starting_structure": "a calculated one from the Open Quantum Materials Database"}, "values": {"filled_shells": {"Cs 5p": {"electrons_per_atom": 6.0, "centre_eV": -8.8, "lower_mark_eV": -8.9, "upper_mark_eV": -8.7}, "Rb 4p": {"electrons_per_atom": 6.0, "centre_eV": -11.71, "lower_mark_eV": -11.8, "upper_mark_eV": -11.3}, "Au 5d": {"electrons_per_atom": 9.8, "centre_eV": -3.88, "lower_mark_eV": -4.8, "upper_mark_eV": -1.6}, "Zr 4d": {"electrons_per_atom": 3.0, "centre_eV": -2.19, "lower_mark_eV": null, "upper_mark_eV": -0.7}, "Te 5s": {"electrons_per_atom": 1.8, "centre_eV": -11.01, "lower_mark_eV": -11.5, "upper_mark_eV": -7.9}, "Te 5p": {"electrons_per_atom": 4.7, "centre_eV": -2.35, "lower_mark_eV": -4.7, "upper_mark_eV": -0.5}}, "shares_within_0.3_eV_of_the_valence_band_top_percent": {"Te 5p": 71, "Au 5d": 18, "Zr 4d": 6, "the rest": 4}, "shares_within_0.3_eV_of_the_conduction_band_bottom_percent": {"Zr 4d": 49, "Te 5p": 16, "Te 5s": 4, "Au 5d": 2, "the rest": 29}, "shares_of_the_highest_filled_state_percent": {"Te 5p": 85, "Au 5d": 13, "the rest": 2}, "shares_of_the_lowest_empty_state_percent": {"Zr 4d": 60, "Te 5p": 10, "Au 5d": 1, "the rest": 29}}, "ground_state": {"method": "r²SCAN+rVV10", "program": "our DFT code", "energy_above_hull_meV_per_atom": 4, "magnetic_order": "none"}, "notes_on_the_results": {"notes": ["Part of Zr 4d lies far down, among the s bands, which pull its lower mark down to −6.9 eV, so that isn't given as a value.", "The highest energy at which Cs 5p holds most of the states is −8.65 eV, and the next band begins 3.20 eV above that. The highest energy at which Rb 4p holds most of the states is −11.60 eV, with no empty range between that and the next filled states."]}, "run_times": {"this_property": ["Our DFT code, r²SCAN+rVV10 single point with density of states (9 atoms, 80 k-points, 720-point k-mesh for the density of states): 37 s on 16 vCPUs (AMD EPYC)."]}}